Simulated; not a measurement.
{"formula": "YGa2Sb", "space_group": "P4/mmm", "property": "optical response and colour of a metal", "method": {"name": "r²SCAN", "program": "dft", "known_error": "In our tests on 21 metals, its reflectance near 633 nm missed the measured one by 4 percentage points in the median, but by 19 to 28 in copper, TiN and AuAl₂, and in an earlier test by 38 in VN."}, "notes": ["The spectrum is that of independent particles, without local fields or spin–orbit coupling. The free electrons' damping isn't calculated, but taken as 0.1 eV. The transitions between bands are smeared by 0.1 eV, and their lifetimes, which would smooth peaks and dips, are left out.", "A reflectance is a flat surface's at normal incidence, and the colour is that of its mirror reflection in daylight. They and ε are means over polarisations. The film is free-standing and has that mean ε, and the sunlight is AM1.5G. The sphere is far smaller than the wavelength, and a value for a range is a mean over photon energy.", "The lowest plasmon is taken as the first energy at which ε₁ rises through zero with an ε₂ under 2, or under 5 if that zero is sharp. The strongest peak of energy loss can lie far higher. Over 8 eV ε₁ often grazes zero, so the plasmon can be many eV wide, and another zero could have counted. Its energy hasn't been tested against measurement."], "values": {"unscreened_plasma_energy_of_free_electrons_eV": 5.62, "least_unscreened_plasma_energy_over_polarisations_eV": 5.49, "polarisation_of_plasmon_and_onset": "none, as they are those of the mean ε", "lowest_plasmon_eV": 14.4, "interband_onset_eV": null, "reflectance_percent": {"450 nm": 69, "550 nm": 73, "633 nm": 71, "650 nm": 71}, "permittivity_at_633_nm": {"ε1": -16, "ε2": 31}, "interband_ε2": {"0.5 eV": 112, "0.75 eV": 91, "1 eV": 60, "1.25 eV": 44, "1.5 eV": 41, "2 eV": 30, "3 eV": 14, "5 eV": 6.9}, "plasmonic_quality_−ε1/ε2_at_633_nm": 0.52, "colour_CIELAB": {"L*": 88, "a*": -1, "b*": 3, "C*": 3}, "sunlight_absorbed_by_an_opaque_piece_percent": 27, "daylight_through_a_10_nm_film_percent": 15, "width_of_hyperbolic_range_eV": 0.0, "absorption_of_a_small_sphere_in_water_um2_per_um3": {"400 to 700 nm": 11, "700 to 1350 nm": 2.7}, "mean_interband_ε2_from_800_to_2500_nm": 67}, "structure": {"cell": {"a": 4.505, "c": 4.329}, "sites": [["Y", "1a", 0, 0, 0], ["Ga", "2e", 0, 0.5, 0.5], ["Sb", "1c", 0.5, 0.5, 0]], "relaxed_in": "r²SCAN", "starting_structure": "a calculated one from the Alexandria database"}, "ground_state": {"method": "r²SCAN", "program": "dft", "energy_above_hull_meV_per_atom": 192, "magnetic_order": "none"}, "notes_on_the_results": {"notes": ["The free electrons' plasma energy is 5.62 eV (5.5 across c and 5.9 along c). With the transitions between bands, the lowest plasmon lies at 14.40 eV, where the mean ε₁ rises through zero and ε₂, with the free electrons' part, is 0.18.", "The mean ε₂ of the transitions between bands is already over 1 at 0.3 eV, the lowest energy that is looked at, so no onset is given. A clear window, in which it stays under 1 just above the plasmon, is looked for only where the plasmon lies under 5 eV.", "At 633 nm, depending on the polarisation, it reflects 70% across c and 74% along c, a contrast of 4 points.", "The absorption of a small sphere of it in water has no strong, clear peak between 0.5 and 5 eV, but rises to 73 μm² per μm³ by 5 eV. The sphere's plasmon needs ε₁ near −3.5 and a small ε₂."]}, "run_times": {"this_property": ["r²SCAN single point with independent-particle optics (4 atoms, 640 k-points, 320-point k-mesh for the optics, 59 bands, k·p interpolation between the k-points): 31 s on 4 vCPUs (AMD EPYC)."]}}